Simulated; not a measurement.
{"formula": "TaNi2Ru", "space_group": "I4/mmm", "property": "optical response and colour of a metal", "method": {"name": "r²SCAN", "program": "dft", "known_error": "In our tests on 21 metals, its reflectance near 633 nm missed the measured one by 4 percentage points in the median, but by 19 to 28 in copper, TiN and AuAl₂, and in an earlier test by 38 in VN."}, "notes": ["The spectrum is that of independent particles, without local fields or spin–orbit coupling. The free electrons' damping isn't calculated, but taken as 0.1 eV. The transitions between bands are smeared by 0.1 eV, and their lifetimes, which would smooth peaks and dips, are left out.", "A reflectance is a flat surface's at normal incidence, and the colour is that of its mirror reflection in daylight. They and ε are means over polarisations. The film is free-standing and has that mean ε, and the sunlight is AM1.5G. The sphere is far smaller than the wavelength, and a value for a range is a mean over photon energy. The dip is the lowest clear local minimum from 390 to 750 nm, and its place is only rough.", "These are the figures of the magnetic order that is given, and can change much with that order. The plasma energy and colour can be far off if the moments are false.", "The lowest plasmon is taken as the first energy at which ε₁ rises through zero with an ε₂ under 2, or under 5 if that zero is sharp. The strongest peak of energy loss can lie far higher. Over 8 eV ε₁ often grazes zero, so the plasmon can be many eV wide, and another zero could have counted. Its energy hasn't been tested against measurement.", "The remaining notes are on the crystal's structure and ground state.", "r²SCAN can give a metal moments that are too large, or that the real one lacks, and can choose the wrong order."], "structure": {"cell": {"a": 3.661, "c": 7.736}, "sites": [["Ta", "2a", 0, 0, 0], ["Ni", "4d", 0, 0.5, 0.25], ["Ru", "2b", 0, 0, 0.5]], "relaxed_in": "r²SCAN", "starting_structure": "a calculated one from the Alexandria database"}, "values": {"unscreened_plasma_energy_of_free_electrons_eV": 3.68, "least_unscreened_plasma_energy_over_polarisations_eV": 3.59, "polarisation_of_plasmon_and_onset": "none, as they are those of the mean ε", "lowest_plasmon_eV": 16.6, "interband_onset_eV": null, "reflectance_percent": {"450 nm": 61, "550 nm": 57, "633 nm": 56, "650 nm": 57}, "permittivity_at_633_nm": {"ε1": 7.6, "ε2": 29}, "dip_in_reflectance": {"wavelength_nm": 610, "reflectance_percent": 56}, "interband_ε2": {"0.5 eV": 52, "0.75 eV": 36, "1 eV": 36, "1.25 eV": 45, "1.5 eV": 42, "2 eV": 29, "3 eV": 29, "5 eV": 11}, "colour_CIELAB": {"L*": 80, "a*": 0, "b*": -3, "C*": 3}, "sunlight_absorbed_by_an_opaque_piece_percent": 40, "daylight_through_a_10_nm_film_percent": 13, "width_of_hyperbolic_range_eV": 0.0, "absorption_of_a_small_sphere_in_water_um2_per_um3": {"400 to 700 nm": 7.9, "700 to 1350 nm": 3.1}, "mean_interband_ε2_from_800_to_2500_nm": 41}, "ground_state": {"method": "r²SCAN", "program": "dft", "energy_above_hull_meV_per_atom": 50, "magnetic_order": "ferromagnetic"}, "notes_on_the_results": {"notes": ["The free electrons' plasma energy is 3.68 eV (3.6 across c and 3.8 along c). The mean ε₁ first rises through zero at 0.61 eV, but with an ε₂ of 51 that is too damped to count as a plasmon. The lowest zero that is sharp, or has little loss, is the plasmon at 16.60 eV.", "Up to 8 eV, the mean ε₂ of the transitions between bands has a local peak of 47 at 1.3 eV. It is already over 1 at 0.3 eV, the lowest energy that is looked at, so no onset is given. A clear window, in which it stays under 1 just above the plasmon, is looked for only where the plasmon lies under 5 eV.", "At 633 nm, depending on the polarisation, it reflects 58% across c and 52% along c, a contrast of 6 points.", "The absorption of a small sphere of it in water has no strong, clear peak between 0.5 and 5 eV, but rises to 45 μm² per μm³ by 5 eV. The sphere's plasmon needs ε₁ near −3.5 and a small ε₂.", "From 3.04 eV to 3.76 eV, ε₁ is negative for one polarisation and positive for another, and that is the widest of several such stretches. But to count as hyperbolic it has to be larger in size than ε₂ in both, and no such range is 0.05 eV wide. Within that stretch it comes nearest at 3.32 eV, where ε is −6.7 + 25i across c and 2.1 + 20i along c.", "The remaining notes are on the crystal's structure and ground state.", "The crystal lies 50 meV per atom above another structure of this formula, one from Alexandria in space group P4/mmm."]}, "run_times": {"this_property": ["r²SCAN single point with independent-particle optics (4 atoms, 3,888 k-points, 972-point k-mesh for the optics, 72 bands, k·p interpolation between the k-points, spin-polarised): 2.5 min on 4 vCPUs (Intel Xeon)."]}}